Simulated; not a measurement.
{"formula": "C22H36MnN6O12", "space_group": "P-1", "property": "refractive index and optical absorption", "method": {"name": "r²SCAN+rVV10 by independent particles, moved to HSE06's gap, without excitons, local fields, phonons or spin–orbit coupling", "program": "dft", "known_error": "We have no test on magnets, and in our tests on 54 other crystals with direct gaps over 1.2 eV, it missed the refractive index measured below the gap by 3% on average."}, "notes": ["The onsets share the error of HSE06's gap. In our tests on eight chalcogenides of divalent manganese, HSE06 missed the measured gap by 0.3 eV on average, and was about 1 eV too narrow in the one oxide.", "Coordinates of k are in the reciprocal axes of the conventional cell.", "The remaining notes are on the crystal's structure and ground state.", "Without a U, the gap in r²SCAN+rVV10 of a compound with moments on an open d shell can be several times too narrow.", "r²SCAN+rVV10 can choose the wrong magnetic order, or give one to a crystal that really has none."], "caution": "Some of these results are doubtful; see the notes after them.", "structure": {"cell": {"a": 7.107, "b": 9.348, "c": 10.967, "alpha": 75.06, "beta": 84.69, "gamma": 68.15}, "sites": [["N", "2i", 0.1483, 0.7436, 0.0454], ["N", "2i", 0.3137, 0.486, 0.1025], ["N", "2i", 0.3805, 0.0186, 0.6282], ["H", "2i", 0.0135, 0.6468, 0.3359], ["H", "2i", 0.0636, 0.0955, 0.6286], ["H", "2i", 0.0996, 0.5657, 0.5609], ["H", "2i", 0.0721, 0.5941, 0.7751], ["H", "2i", 0.178, 0.1089, 0.4764], ["H", "2i", 0.2104, 0.7075, 0.4925], ["H", "2i", 0.1913, 0.9205, 0.5761], ["H", "2i", 0.1971, 0.4553, 0.364], ["H", "2i", 0.2778, 0.7629, 0.2536], ["H", "2i", 0.3183, 0.1025, 0.9334], ["H", "2i", 0.3231, 0.24, 0.6678], ["H", "2i", 0.3603, 0.5039, 0.5293], ["H", "2i", 0.4037, 0.9161, 0.9531], ["H", "2i", 0.4066, 0.3774, 0.1595], ["H", "2i", 0.3806, 0.1133, 0.2519], ["H", "2i", 0.4265, 0.2203, 0.5155], ["H", "2i", 0.466, 0.5698, 0.2831], ["H", "2i", 0.4184, 0.8773, 0.3477], ["Mn", "1a", 0, 0, 0], ["C", "2i", 0.0146, 0.7822, 0.8383], ["C", "2i", 0.1324, 0.6773, 0.9508], ["C", "2i", 0.172, 0.5785, 0.3631], ["C", "2i", 0.1922, 0.0374, 0.5735], ["C", "2i", 0.2128, 0.5897, 0.4933], ["C", "2i", 0.2356, 0.5147, 0.9859], ["C", "2i", 0.259, 0.6251, 0.1358], ["C", "2i", 0.2622, 0.3876, 0.9217], ["C", "2i", 0.3057, 0.638, 0.2603], ["C", "2i", 0.4295, 0.1591, 0.615], ["C", "2i", 0.4862, 0.8832, 0.7074], ["O", "2i", -0.0083, 0.7194, 0.7505], ["O", "2i", 0.0633, 0.0729, 0.1696], ["O", "2i", 0.1795, 0.4291, 0.8144], ["O", "2i", 0.2882, 0.0122, 0.9201], ["O", "2i", 0.3622, 0.2472, 0.9782], ["O", "2i", 0.4442, 0.7612, 0.733]], "relaxed_in": "r²SCAN+rVV10", "starting_structure": "a measured one from the Crystallography Open Database"}, "values": {"refractive_index_at_long_wavelengths": 1.63, "electronic_permittivity": 2.67, "refractive_index_at_589_nm": 1.66, "refractive_index_at_589_nm_by_polarisation": {"at 29° from a": 1.5, "at 26° from c": 1.68, "at 39° from b": 1.77}, "birefringence_at_long_wavelengths": 0.247, "birefringence_at_589_nm": 0.269, "abbe_number": 41, "onset_of_direct_absorption_at_1_per_μm_eV": 5.04, "onset_above_band_gap_eV": 1.67, "onset_of_direct_absorption_at_10_per_μm_eV": 5.11, "direct_absorption_at_589_nm_per_μm": 0, "efficiency_of_an_ideal_solar_cell_0.5_μm_thick_by_direct_absorption_percent": 0.1}, "ground_state": {"method": "r²SCAN+rVV10", "program": "dft", "energy_above_hull_meV_per_atom": 125, "magnetic_order": "ferromagnetic", "kind_of_order_is_decided_in_this_method": false}, "notes_on_the_results": {"notes": ["Every transition is moved up by 1.71 eV, which makes the least direct gap 3.38 eV, as in HSE06. That is also its band gap, to within 0.02 eV.", "The transition across r²SCAN+rVV10's least direct gap, at the zone-boundary point k = (0, 0, 0.5), is forbidden or nearly so: its Kane energy 2|p|²/m is under 0.01 eV. The first transition at that point whose mean Kane energy is 1 eV or more lies 2.11 eV higher.", "Direct absorption that is under 1 per μm, but can still matter in a thick piece, begins at the least direct gap of 3.38 eV.", "Some polarisation reaches 1 per μm at 4.95 eV, and at 5.32 eV all of them do, a spread of 0.36 eV. The first polarisation lies at 30° from a and the last at 41° from c, 26° apart. In between, the strongest absorption falls back to 1.3 per μm, at 5.04 eV.", "Up to 10 eV, the mean ε₂, smoothed by 0.1 eV, has peaks of 1.4 at 5.5 eV, 3.2 at 7.2 eV and 1.3 at 9.7 eV.", "The shift exceeds the gap that it corrects, so the strength of the absorption near the edge is uncertain. Where that absorption is strong, the index is uncertain too, even at long wavelengths. In a magnet one shift for all transitions is crude, and those within an ion's own shell, which colour many such crystals, are missing.", "The remaining notes are on the crystal's structure and ground state.", "Its volume ends 8% smaller than in the measured structure from which it began. The calculation leaves out thermal and zero-point expansion.", "The magnetic order is undecided, since the lowest states are too close to rank with confidence. The spins lie 7.1 Å or more apart and hardly couple, so they would be paramagnetic at all but the lowest temperatures."]}, "run_times": {"this_property": ["HSE06 single point with band energies (77 atoms, 18 k-points, bands at 6 k-points, spin-polarised): 2.0 min on 32 vCPUs (Intel Xeon).", "r²SCAN+rVV10 single point with independent-particle optics (77 atoms, 72 k-points, 298 bands, k·p interpolation between the k-points, spin-polarised): 5.4 min on 16 vCPUs (Intel Xeon).", "r²SCAN+rVV10 single point with independent-particle optics (77 atoms, 72 k-points, 1 k-point for the optics, 101 empty bands, spin-polarised): 5.0 min on 16 vCPUs (Intel Xeon).", "Together these used 3.8 vCPU-hours."]}}